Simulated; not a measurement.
{"what": "The least recoil energy that knocks HfCl off a surface, as in sputtering and in the ion step of plasma atomic layer etching", "surface": "amorphous HfO₂ with 6.7 OH per nm², then modified (added HCl: 6 in the cell, or 5.0 per nm²)", "kick": "It's given to the group HfCl, led by its Hf, along the outward normal. All its atoms get the same velocity, whereas a real collision usually hits one. Of a recoil of the Hf alone, only 83% would be the motion of the group as a whole, so its threshold could be quite different.", "series": "Other records change the material, its ending, the modifier, its coverage, the kicked atoms or the angle.", "method": "Born–Oppenheimer molecular dynamics in plane-wave PAW DFT, with r²SCAN in VASP, a cutoff of 400 eV and no dipole correction. It has Γ alone, Gaussian smearing of 0.08 eV, whose free energy it follows, and the PAW files Cl, H, Hf_pv and O.", "search": "The kicked atoms are given one common velocity, and the rest start still, at 0 K. Velocity Verlet moves them on VASP's forces, with no thermostat and a time step that keeps each move under about 0.1 Å. As bonds stretch, the electrons are solved again from spin-polarised starts, and a lower state is taken. A trial near the threshold then goes back to about where that state became the lower. The energy that it still gains is added to the outward motion of the kicked atoms and their ligands. A trial ends once the leading atom has turned back, or has come clear, with whatever it carries, by 2.5 Å more than the covalent radii's sum and at least 4 Å, or by 0.8 Å less once it's over the whole slab and pulled by under 0.2 eV/Å. One that does neither in 1.6 ps or 700 steps, or that nears the slab's next image, counts as not leaving. One that is clear counts as leaving if it has energy to spare. That is its kinetic energy along the normal, less the binding that remains and the numerical drift of the total energy, of which a hot molecule, or one with atoms that weren't kicked, is charged only its rise's share. The binding comes from the slab and the fragment calculated apart, each neutral and as it stands. Kicks are tried until one that takes it off and one that doesn't lie within 6%. That assumes that a stronger kick never does less, which can fail where the atom runs into others or can take them with it. Where that seemed likely, a weaker kick was tried too.", "limits": "This is one site and one direction, and counts only the first flight. What leaves is taken to be neutral, and the electrons stay in their lowest state that was found. Their total spin is free to change, which a real flight may be too quick for, and would then cost more. There are no vibrations, which would spread the threshold, and no spin–orbit coupling, which would lower it for a heavy open-shell atom. It isn't the ion energy at which sputtering begins, since an ion passes on only part of its energy, and that has to be turned outwards.", "check_against_measurements": "Three thresholds in r²SCAN were checked against electron-beam damage. A threshold's largest part is the energy to free an atom, which was checked by 24 elements' cohesive energies, without zero-point or spin–orbit terms. In r²SCAN those are a mean of 0.36 eV (6%) off, and the differences between elements 0.51 eV (25%), of which 94% have the right sign. The three thresholds meet the marks that were set beforehand, and those differences miss theirs, of 20%. Neither check has a surface of this sort, so it's unchecked.", "slab": "Hf₂₈Cl₆H₂₀O₆₃, over 119 Å². The slab was cut from a glass that the learned potential PET-MAD-S 1.6 quenched from the melt, and that r²SCAN+rVV10 relaxed to zero stress. Its lower part is held, and carries three split water molecules. That potential placed the water, and annealed the slab, and r²SCAN+rVV10 then chose among several forms. Of the surface before its modification: This is one patch of 1.2 nm² of one glass, whose sites differ from each other and from other patches'. The modified layer is the lowest, in r²SCAN+rVV10 in our DFT code, of those that learned potentials proposed after 11,761 trial structures. A plasma leaves a layer that is less ordered, and often thicker. Its lattice is r²SCAN+rVV10's, from our DFT code. Its free atoms were relaxed in r²SCAN in VASP, to a largest force of 0.04 eV/Å.", "threshold_in_r²SCAN": {"eV": 27.9, "between_eV": [27.11, 28.6], "found": "as the middle of those two kicks, to within 2.7%", "the_Hf_leaves_just_above_it_as": "HfClO(OH)(OH₂)"}, "doubts": ["Some of these results are doubtful; see the notes after them."], "the_kicked_atoms": {"about": "In r²SCAN, before the kick. Bonds are judged by distance, up to 1.25 times the covalent radii's sum, but none is counted between a compound's cations, and only one for an H on a non-metal. Bader's charges scatter by about 0.1 e between like atoms.", "kicked_mass_Da": 213.9, "depth_of_the_Hf_under_the_highest_atom_Å": 4.35, "bonds_to_the_rest_Å": {"Hf–O": [2.05, 2.06, 2.11, 2.12, 2.2, 2.29, 2.34]}, "bonds_within_the_group_Å": {"Hf–Cl": [3.05]}, "in_the_way": "Going straight, a kicked Hf would pass 1.98 Å from O 91. They're 2.29 Å apart at rest, and their covalent radii sum to 2.41. So it probably has to squeeze past, and the threshold may not be a measure of its bonds alone.", "Bader_charges_e": {"the_kicked_Hf": 2.62, "the_whole_group": 1.87, "mean_of_the_atoms_that_hold_it": {"O": -1.32}}, "the_slab's_gap_on_these_k_points_eV": 4.38}, "frozen_removal_energy": {"about": "The energy to take the kicked atoms far away with every atom frozen, theirs and the slab's, as single points on the r²SCAN structure. The slab and the free atoms are each neutral, and each the lowest that a few starting spins led to. The other methods start from r²SCAN's electronic states, and only rVV10 has long-range dispersion. Nothing relaxes, so it's more than a desorption energy.", "eV": {"r²SCAN": 22.69, "r²SCAN+rVV10": 23.23, "PBEsol": 22.61, "RPBE": 19.67, "HSE06": 22.77}, "the_methods": "agree that it costs energy", "spread_eV": 3.56, "spread_%_of_r²SCAN's": 15.7, "moments_in_r²SCAN_μB": {"free HfCl": 1, "the slab that is left": 3.0}}, "trials_in_r²SCAN": [{"kick_eV": 23.04, "outcome": "the Hf turned back", "after_fs": 413, "steps_calculated": 324, "highest_rise_of_the_group's_centre_Å": 4.82, "drift_of_the_total_energy_%_of_the_kick": 5.9}, {"kick_eV": 27.11, "outcome": "HfCl(OH)₂(OH₂) comes clear, but would fall back", "after_fs": 438, "steps_calculated": 404, "highest_rise_of_the_group's_centre_Å": 8.86, "binding_that_remains_eV": 2.11, "spare_eV": -0.57, "drift_of_the_total_energy_%_of_the_kick": 7.0}, {"kick_eV": 28.6, "outcome": "HfClO(OH)(OH₂) leaves", "after_fs": 320, "steps_calculated": 296, "highest_rise_of_the_group's_centre_Å": 8.06, "binding_that_remains_eV": 0.25, "spare_eV": 3.79, "drift_of_the_total_energy_%_of_the_kick": 5.3}, {"kick_eV": 29.05, "outcome": "HfClO(OH)(OH₂) leaves", "after_fs": 307, "steps_calculated": 286, "highest_rise_of_the_group's_centre_Å": 7.99, "binding_that_remains_eV": 0.17, "spare_eV": 4.19, "drift_of_the_total_energy_%_of_the_kick": 5.1}, {"kick_eV": 32.07, "outcome": "HfClO(OH)(OH₂) leaves", "after_fs": 308, "steps_calculated": 315, "highest_rise_of_the_group's_centre_Å": 8.87, "kinetic_energy_along_the_normal_eV": 6.5, "binding_that_remains_eV": 0.06, "spare_eV": 5.92, "drift_of_the_total_energy_%_of_the_kick": 5.1}], "the_slowest_flight_that_left": {"about": "In r²SCAN, after the kick of 28.6 eV. The rise, the kinetic energy and the pull are along the normal, for the centre of mass of the kicked atoms with any ligands that hung on them, less any that have broken away. Their moment is that within the PAW spheres, which hold only part of it.", "columns": ["fs", "rise_Å", "kinetic_energy_eV", "the_cell's_potential_energy_eV", "pull_back_eV_per_Å", "moment_μB"], "rows": [[10.3, 0.52, 26.55, 1.89, 6.34, 0.0], [20.8, 1.01, 23.53, 3.97, 5.39, 0.0], [32.8, 1.55, 20.89, 5.47, 4.89, 0.0], [44.8, 2.05, 18.04, 7.35, 6.64, 0.0], [56.84, 2.52, 14.59, 9.87, 8.14, 0.0], [72.09, 3.03, 10.28, 13.03, 8.46, 0.0], [89.29, 3.5, 7.14, 13.56, 4.22, 0.0], [110.09, 4.0, 5.71, 15.83, 4.27, 0.0], [135.48, 4.52, 4.22, 17.17, -0.9, 0.0], [160.31, 5.01, 4.01, 15.8, 1.26, 0.0], [186.52, 5.51, 4.4, 17.4, -0.17, 0.0], [212.85, 6.02, 4.31, 16.67, -2.59, 0.0], [236.63, 6.51, 4.45, 17.72, 2.23, 0.0], [261.12, 7.0, 4.92, 17.52, 0.21, 0.0], [288.27, 7.51, 3.19, 18.84, -0.76, 0.0], [316.32, 8.01, 3.22, 18.15, 1.95, 0.0]], "hardest_pull_eV_per_Å": 8.63, "at_a_rise_of_Å": 2.9, "as_HfClO(OH)(OH₂)_comes_clear": {"angle_from_the_normal_deg": 12, "kinetic_energy_of_its_sideways_motion_eV": 0.2, "kinetic_energy_of_its_rotation_and_vibration_eV": 2.08, "kinetic_energy_of_the_slab_eV": 5.43, "largest_move_of_an_atom_of_the_slab_Å": 2.86}}, "tests_of_the_method": {"The frozen removal energy in r²SCAN on a shifted 2×2 mesh": {"eV": 22.68, "difference_eV": -0.01, "difference_%": -0.1}}, "structure": {"about": "In Å, with atoms counted from 0.", "cell": [[11.045, 0.0, 0.0], [-0.301, 10.819, 0.0], [0.0, 0.0, 27.1]], "symbols": ["O", "O", "O", "Hf", "Hf", "O", "O", "O", "Hf", "O", "Hf", "Hf", "O", "O", "O", "O", "O", "Hf", "O", "Hf", "Hf", "O", "O", "O", "O", "O", "O", "Hf", "O", "O", "Hf", "O", "Hf", "Hf", "O", "Hf", "O", "O", "O", "Hf", "O", "H", "H", "O", "H", "H", "O", "H", "H", "O", "Hf", "O", "O", "O", "O", "O", "Hf", "Hf", "O", "O", "Hf", "O", "O", "Hf", "O", "O", "O", "O", "Hf", "O", "Hf", "O", "Hf", "O", "O", "O", "O", "Hf", "O", "Hf", "O", "Hf", "Hf", "O", "O", "O", "O", "Hf", "O", "O", "O", "O", "Hf", "O", "O", "O", "O", "H", "H", "H", "H", "H", "Cl", "H", "Cl", "Cl", "H", "H", "H", "H", "H", "Cl", "H", "Cl", "H", "Cl", "H"], "positions": [[4.261, 1.958, 4.916], [9.528, 8.735, 4.066], [10.165, 4.413, 4.75], [1.026, 4.792, 4.981], [-0.088, 9.996, 4.558], [4.146, 7.474, 2.655], [6.901, 8.256, 4.61], [1.971, 3.436, 3.627], [3.057, 7.979, 4.209], [5.046, 4.194, 6.951], [2.333, 1.742, 4.914], [5.618, 2.347, 6.356], [9.872, 0.572, 5.287], [7.57, 2.533, 5.751], [1.544, 9.102, 3.87], [0.983, 5.385, 6.872], [2.018, 6.307, 4.3], [8.725, 8.243, 5.782], [9.403, 6.454, 6.39], [8.717, 4.309, 6.109], [5.617, 9.168, 6.042], [10.53, 9.066, 6.431], [4.279, 2.08, 8.061], [5.564, 0.263, 6.567], [1.72, 0.124, 5.932], [3.958, 7.954, 6.117], [6.887, 7.56, 6.973], [8.797, 1.012, 6.78], [7.66, 9.826, 6.836], [9.74, 2.813, 7.216], [-0.152, 6.857, 7.828], [7.726, 4.499, 7.956], [0.732, 10.249, 7.7], [0.517, 3.438, 7.92], [1.548, 3.061, 6.13], [6.206, 5.764, 7.69], [1.466, 8.172, 7.661], [6.846, 1.814, 8.203], [5.192, 9.052, 8.168], [3.387, 7.977, 8.179], [6.962, 5.309, 5.578], [6.879, 6.044, 4.958], [6.892, 8.544, 3.691], [1.034, 0.885, 3.479], [0.503, 1.544, 3.021], [2.618, 3.776, 3.006], [4.565, 9.685, 4.312], [4.377, 10.627, 4.22], [3.936, 6.808, 2.0], [4.181, 6.158, 8.349], [4.008, 3.931, 8.778], [9.381, 8.13, 8.778], [10.013, 0.2, 8.197], [10.293, 5.06, 8.583], [5.752, 4.398, 9.576], [2.804, 10.145, 8.549], [5.25, 0.339, 8.643], [7.346, 8.691, 8.783], [1.053, 1.496, 8.386], [3.816, 2.833, 10.591], [7.409, 3.213, 9.585], [-0.017, 3.142, 10.149], [0.392, 6.917, 9.985], [4.161, 5.07, 13.23], [6.8, 6.855, 9.483], [0.446, 9.898, 9.706], [4.372, 0.215, 10.52], [6.691, 10.471, 9.554], [10.704, 1.095, 9.905], [8.276, 4.69, 10.79], [10.233, 5.14, 10.549], [8.807, 1.799, 10.17], [2.324, 9.998, 10.57], [2.05, 4.123, 9.187], [6.448, 2.006, 10.986], [7.903, 8.714, 10.861], [2.895, 8.067, 10.281], [10.02, 8.623, 10.729], [5.709, 5.579, 11.914], [7.464, 6.628, 11.406], [8.339, -5.376, 13.362], [7.873, 0.304, 11.237], [4.758, 1.622, 11.918], [1.568, 1.127, 11.134], [9.557, 10.577, 11.196], [5.966, 10.897, 12.556], [0.753, 5.028, 11.767], [1.89, 3.41, 11.163], [9.467, 6.806, 11.497], [3.13, 5.19, 11.51], [3.386, 7.028, 13.067], [0.942, 8.794, 11.889], [1.836, 6.778, 11.597], [0.809, 6.931, 13.609], [3.195, 2.983, 12.905], [8.25, 12.194, 13.058], [6.827, 7.912, 13.07], [6.673, -3.362, 13.83], [3.31, 7.585, 13.853], [2.75, 2.744, 13.738], [9.181, 12.498, 13.227], [0.979, 6.173, 14.204], [2.529, 4.83, 15.082], [7.716, -5.26, 14.111], [3.327, -0.243, 13.169], [5.557, 6.19, 15.067], [0.756, 9.069, 12.804], [-0.1, 7.301, 13.749], [1.248, 1.084, 12.069], [5.525, 5.148, 11.022], [7.725, 12.222, 13.867], [5.803, 3.065, 13.891], [7.671, 8.334, 13.421], [9.559, 8.892, 13.728], [5.681, 10.043, 12.908], [0.273, 2.467, 13.296], [8.281, -6.317, 13.133]], "held_atoms": [0, 1, 2, 3, 4, 5, 6, 7, 8, 9, 10, 11, 12, 13, 14, 15, 16, 17, 18, 19, 20, 21, 22, 23, 24, 25, 26, 27, 28, 29, 30, 31, 32, 33, 34, 35, 36, 37, 38, 39, 40, 41, 42, 43, 44, 45, 46, 47, 48], "kicked_atoms": [77, 113], "direction_of_the_kick": [0, 0, 1], "moves_of_over_0.2_Å_by_the_end_of_the_trial_at_28.6_eV": {"O 52": [-0.11, 0.18, 0.12], "Hf 57": [0.12, -0.06, 0.19], "O 59": [0.0, 0.2, 0.13], "O 62": [-0.4, 0.08, 0.16], "Hf 63": [-0.17, 0.16, 0.6], "O 64": [0.21, -0.09, 0.33], "O 65": [0.08, 0.29, 0.1], "O 66": [-0.19, 0.27, 0.04], "O 69": [0.34, 0.79, 0.85], "O 71": [0.28, -0.61, 0.86], "O 74": [0.05, 0.33, 0.06], "O 75": [-0.02, 0.09, 0.21], "Hf 77": [-1.33, 0.42, 8.15], "O 78": [-0.18, 0.76, 0.38], "Hf 79": [-0.12, 0.28, 0.31], "O 80": [0.96, 1.36, 0.36], "Hf 81": [0.21, -0.51, 0.59], "Hf 82": [0.16, 0.18, 0.13], "O 84": [-0.16, 0.41, 7.3], "O 85": [0.2, 0.43, 0.27], "O 86": [0.1, 0.15, -0.1], "O 88": [-1.65, 1.24, 6.17], "O 89": [0.12, 0.01, 0.16], "O 90": [-0.29, 0.0, 0.23], "O 91": [0.13, -0.3, -0.02], "Hf 92": [0.23, -0.03, -0.22], "O 93": [-0.82, 1.5, 4.79], "O 94": [0.09, 0.02, 0.3], "O 95": [0.46, -2.11, 0.42], "O 96": [-0.13, 0.41, 0.35], "H 97": [-0.44, 0.34, -0.12], "H 98": [-0.09, -0.11, 0.3], "H 99": [-0.02, -0.22, 0.11], "H 100": [-0.3, -1.0, 4.58], "H 101": [-0.43, 3.03, 3.91], "Cl 102": [-0.13, -0.09, 0.39], "H 103": [1.25, 1.37, 0.61], "Cl 104": [0.2, 0.13, 0.0], "Cl 105": [-0.6, 0.31, 0.5], "H 106": [-0.42, -0.94, -1.51], "H 107": [0.82, 0.49, 4.56], "H 109": [-0.44, 0.64, 0.6], "H 110": [1.62, -2.34, 0.3], "Cl 111": [0.18, 0.73, -0.21], "H 112": [-0.47, 0.11, 0.79], "Cl 113": [-0.66, -0.53, 7.65], "H 114": [0.09, 0.93, 0.73], "Cl 115": [-0.03, 0.28, -0.07], "H 116": [1.86, 1.86, 0.8]}}, "notes_on_the_results": {"doubts": ["At 27.11 eV, HfCl(OH)₂(OH₂) came clear with no moment, though it has an odd number of electrons when neutral. So it's probably an ion there, and the binding that remains, 2.11 eV (8% of the kick), includes the cost of making it neutral. As an ion, it may leave after a weaker kick."]}, "run_times": ["r²SCAN relaxation in VASP (117 atoms): 564 s on 32 vCPUs (Intel Xeon).", "single point in VASP (r²SCAN), 8 runs (108 to 117 atoms): 51 to 3,287 s each on 32 vCPUs (AMD EPYC, Intel Xeon).", "single points of a free atom or molecule in VASP, in several spin states (r²SCAN), 5 runs (2 to 9 atoms): 151 to 273 s each on 16 vCPUs (AMD EPYC, Intel Xeon).", "a leg of a r²SCAN trajectory in VASP, 21 runs (117 atoms): 1,597 to 4,628 s each on 32 vCPUs (AMD EPYC, Intel Xeon).", "single points in VASP (r²SCAN, r²SCAN+rVV10, PBEsol, RPBE), 2 runs (115 to 117 atoms): 176 to 733 s each on 32 vCPUs (AMD EPYC, Intel Xeon).", "single points of a free atom or molecule in VASP, in several spin states (r²SCAN, r²SCAN+rVV10, PBEsol, RPBE) (2 atoms): 237 s on 16 vCPUs (AMD EPYC).", "r²SCAN single point in VASP, with Bader's charges by critic2 (117 atoms): 220 s on 32 vCPUs (Intel Xeon).", "single points in VASP (r²SCAN, HSE06), 2 runs (115 to 117 atoms): 899 to 3,035 s each on 32 vCPUs (AMD EPYC).", "single points of a free atom or molecule in VASP, in several spin states (r²SCAN, HSE06) (2 atoms): 305 s on 16 vCPUs (Intel Xeon)."]}